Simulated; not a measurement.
{"material": "amorphous SiO₂/largely crystalline HfO₂ with an oxide layer of 50% Ba and 50% P", "family": "dipole layers between amorphous silica and largely crystalline hafnia", "design": {"dopant": "P", "codopant": "Ba", "share": 50}, "added_cations_1e14_per_cm2": {"Ba": 3.63, "P": 3.63}, "method": "Learned potentials made this structure. NEP89 quenched the two films, and PET-MAD relaxed them, and then, with every mass set to 25 u, melted the middle of the stack at 5000 K, held it at 3200 K for 4.5 ps, cooled it to 1400 K in 9 ps and then to 100 K, and relaxed it. r²SCAN at 500 eV (PAW, Γ point, dipole correction) then relaxed it for up to 12 steps, towards 0.12 eV/Å. Atoms tagged 0 stayed where the potentials put them, and those tagged 2 moved as one body. The undoped stacks' and crystalline oxides' values were calculated beforehand in the DFT code, with the same PAW files. A threshold shift is the vacuum step of a blank, which is the same stack with a layer of HfO₂, less this stack's. In trials with P alone, no chain of bonds joined the silica to the hafnia in 3 of 16 cells. The shift of such a cell is that of two separate faces with the oxide between them, and not of a bonded gate stack.", "check_against_measurements": "This method missed its check: for six elements, differences between mean shifts were 0.32 V off, where 0.25 was allowed and predicting no change gives 0.44. That supports a large change's direction, and not its size. The other quantities are unchecked. No measured shift was compared for Ba. No measured shift was compared for P.", "limits": "There is no silicon channel, gate metal or fixed charge, and the layer was put at the interface by hand. The potentials have no explicit long-range electrostatics. PET-MAD's energies favour large dipoles more than r²SCAN's do, so it probably exaggerates differences between layers. The slab's free faces can set its gap. The melt's height is fixed by an assumed volume for each oxide, which the added thickness mostly repeats.", "note": "This is one small glass. Its step scatters from glass to glass by 0.6 to 1.2 V, depending on the layer, so only the mean of many is a prediction. A state's shares are as the DFT code divides it among the atoms, and another division would give other shares.", "zero_of_the_shifts": "The blank only adds HfO₂ to HfO₂, which should shift nothing, yet its vacuum step lies 0.26 ± 0.05 V from that of the stack with no layer, for an unknown cause. So the zero of these shifts is unsure by about that much, and those from the blank were mostly more negative than the measured ones.", "threshold_shift_of_all_cells_V": {"mean": -0.84, "standard_error": 0.082, "cells": 128, "mean_from_the_stack_with_no_layer": -0.575}, "r2SCAN": {"vacuum_step_hafnia_less_silica_eV": -0.418, "slab_gap_eV": 4.282, "highest_filled_state_shares": {"O": 0.95, "Si": 0.0, "Hf": 0.05, "Ba": 0.0, "P": 0.0}, "lowest_empty_state_shares": {"O": 0.61, "Si": 0.38, "Hf": 0.0, "Ba": 0.0, "P": 0.0}, "threshold_shift_V": -0.848, "largest_force_left_eV_per_angstrom": 0.101, "dopants": {"Ba": {"effective_coordination_number": 5.53, "oxygen_bond_angstrom": 2.702, "share_of_its_oxygens_on_Si": 0.5, "share_of_its_oxygens_on_Hf": 0.25}, "P": {"effective_coordination_number": 3.9, "oxygen_bond_angstrom": 1.539, "share_of_its_oxygens_on_Si": 0.31, "share_of_its_oxygens_on_Hf": 0.31}}, "Si_O_Si_bridges": 43, "oxygens_on_one_Si": 11, "O_O_bonds": 0}, "structure_from_the_learned_potentials": {"cell_angstrom": [10.5, 10.5, 30.0], "elements": "O O Si O O O O O O Si Si O Si Si Si O O O Si O O O Si O O O Si Si O O Si O O O Si O Si O O Si O O O O O Si O Si O Si Si O O Si Si Si O O O O O Si O O O O Si Si O O O O Hf O O Hf Hf O O Hf O O O Hf O O O O O O O O O Hf O O O Hf Hf O O Hf O Hf O O Hf O Hf O Hf O O O Hf O Hf Hf O O O O O Hf Hf O Hf Hf Hf Hf O O O O O O Hf O O O O Hf O O O Ba O O O O P O O O O Ba O P Ba O Ba O O O P P", "tags": "0111101110000010111110111110000101101110001000100110001101101110110101012112212111112221121122221122211112222121211112222211211211111122112222221111111111111111111111", "positions_angstrom": [[4.499, 5.243, 8.024], [2.067, 3.006, 9.645], [4.9, 1.976, 13.562], [7.397, 7.707, 12.527], [5.618, 1.91, 15.019], [5.368, 9.921, 7.853], [8.903, 9.373, 17.27], [0.557, 1.864, 12.158], [1.972, 8.118, 11.053], [0.792, 3.009, 8.674], [7.914, 2.068, 6.4], [8.447, 5.785, 8.533], [2.76, 0.124, 5.659], [0.438, 2.083, 5.889], [7.64, 6.272, 9.852], [2.792, 8.955, 5.246], [10.231, 2.355, 18.828], [7.022, 7.801, 9.955], [6.586, 2.945, 15.903], [8.748, 6.131, 11.024], [1.753, 10.046, 12.571], [0.823, 3.657, 5.505], [3.553, 8.092, 10.64], [6.191, 1.252, 9.827], [10.089, 8.238, 12.073], [0.073, 10.333, 10.604], [2.912, 3.264, 10.959], [3.788, 9.513, 8.047], [1.086, 4.467, 7.955], [6.609, 2.054, 5.395], [2.963, 7.455, 6.077], [3.847, 6.6, 10.079], [4.731, 3.863, 5.769], [6.031, 1.768, 12.41], [4.72, 5.316, 9.624], [4.02, 1.155, 5.241], [1.683, 4.547, 16.172], [9.27, 6.222, 13.642], [4.878, 8.292, 11.635], [8.201, 5.135, 7.076], [9.337, 1.757, 5.646], [6.716, 5.608, 6.507], [3.702, 5.97, 13.567], [8.079, 3.522, 7.104], [2.84, 0.066, 7.279], [6.01, 0.874, 8.269], [4.249, 3.994, 10.435], [5.057, 2.26, 5.927], [9.622, 5.495, 6.306], [10.091, 1.388, 10.94], [6.921, 1.044, 11.265], [3.342, 8.028, 7.554], [1.396, 0.926, 5.199], [5.08, 5.308, 6.494], [2.082, 1.103, 12.9], [8.962, 7.077, 12.357], [7.493, 1.018, 7.59], [3.032, 1.851, 11.703], [5.702, 3.384, 17.184], [1.676, 6.366, 6.094], [6.304, 5.364, 9.997], [6.489, 8.444, 11.373], [10.122, 2.471, 9.69], [4.261, 6.503, 5.696], [3.638, 9.386, 9.648], [2.114, 3.53, 17.307], [0.707, 5.04, 6.443], [0.816, 9.188, 11.565], [0.707, 1.94, 7.471], [3.669, 0.945, 13.75], [5.08, 1.998, 7.54], [6.907, 9.968, 11.514], [9.079, 4.77, 23.262], [5.571, 10.438, 21.152], [5.5, 7.562, 20.557], [3.828, 2.183, 24.367], [7.328, 2.184, 24.369], [3.481, 0.044, 19.053], [5.576, 6.132, 24.742], [1.999, 9.177, 19.404], [2.0, 10.279, 21.149], [4.804, 6.497, 16.834], [9.003, 7.518, 20.851], [9.182, 9.009, 19.498], [0.324, 8.907, 22.986], [9.08, 3.328, 24.791], [3.827, 8.906, 22.983], [7.548, 2.553, 18.989], [7.116, 4.087, 14.931], [3.831, 6.184, 22.784], [5.715, 2.354, 20.719], [0.285, 10.357, 19.118], [7.322, 8.905, 22.984], [9.072, 10.019, 23.269], [7.325, 6.186, 22.784], [9.073, 0.884, 24.742], [2.142, 5.049, 21.06], [0.362, 6.426, 20.629], [5.575, 10.022, 23.272], [7.332, 3.656, 22.976], [2.076, 3.326, 24.785], [0.223, 1.184, 20.692], [3.9, 2.922, 19.294], [8.961, 1.156, 17.683], [9.14, 5.086, 21.203], [0.328, 6.187, 22.782], [5.58, 4.772, 23.26], [5.576, 0.887, 24.748], [0.324, 7.429, 24.372], [9.127, 10.228, 21.186], [3.826, 7.43, 24.372], [10.433, 1.194, 16.324], [9.071, 8.574, 24.796], [5.496, 5.029, 20.99], [9.05, 3.834, 19.653], [0.332, 7.825, 19.073], [7.194, 6.536, 20.611], [0.326, 2.183, 24.366], [2.075, 6.13, 24.738], [3.83, 3.654, 22.974], [2.076, 0.884, 24.739], [0.323, 0.935, 22.782], [2.226, 7.615, 20.712], [7.287, 1.108, 20.717], [7.322, 7.43, 24.373], [0.281, 4.963, 19.22], [2.078, 3.793, 19.309], [2.075, 10.018, 23.267], [3.907, 6.463, 20.763], [5.813, 3.69, 19.181], [7.404, 5.101, 19.205], [9.048, 2.356, 21.086], [1.898, 2.286, 20.618], [7.869, 0.107, 19.076], [3.833, 0.935, 22.785], [2.075, 8.573, 24.795], [3.915, 1.197, 20.622], [7.851, 2.007, 16.326], [7.323, 0.936, 22.785], [0.328, 3.656, 22.972], [5.573, 8.577, 24.801], [2.079, 4.77, 23.26], [9.076, 6.132, 24.74], [5.578, 3.33, 24.787], [10.266, 9.881, 14.573], [10.485, 7.513, 15.673], [1.76, 9.97, 16.109], [3.5, 5.624, 18.814], [2.324, 6.058, 16.605], [1.368, 1.379, 14.416], [0.697, 0.268, 15.349], [7.571, 7.903, 18.709], [2.396, 4.119, 14.702], [6.358, 9.221, 16.818], [8.49, 1.502, 11.378], [6.201, 6.383, 14.647], [0.168, 4.809, 15.866], [7.581, 8.452, 17.211], [4.222, 0.173, 16.58], [4.431, 3.574, 13.39], [9.512, 3.508, 14.073], [3.101, 7.972, 18.005], [2.353, 4.283, 12.194], [7.942, 7.309, 16.287], [3.502, 6.574, 17.528], [3.231, 4.576, 13.475]]}, "structure_after_r2SCAN": {"cell_angstrom": [10.5, 10.5, 30.0], "elements": "O O Si O O O O O O Si Si O Si Si Si O O O Si O O O Si O O O Si Si O O Si O O O Si O Si O O Si O O O O O Si O Si O Si Si O O Si Si Si O O O O O Si O O O O Si Si O O O O Hf O O Hf Hf O O Hf O O O Hf O O O O O O O O O Hf O O O Hf Hf O O Hf O Hf O O Hf O Hf O Hf O O O Hf O Hf Hf O O O O O Hf Hf O Hf Hf Hf Hf O O O O O O Hf O O O O Hf O O O Ba O O O O P O O O O Ba O P Ba O Ba O O O P P", "tags": "0111101110000010111110111110000101101110001000100110001101101110110101012112212111112221121122221122211112222121211112222211211211111122112222221111111111111111111111", "positions_angstrom": [[4.499, 5.243, 8.024], [2.056, 3.016, 9.651], [4.902, 1.962, 13.578], [7.381, 7.712, 12.507], [5.587, 1.917, 15.055], [5.368, 9.921, 7.853], [8.924, 9.526, 17.264], [0.561, 1.866, 12.122], [1.964, 8.132, 11.055], [0.792, 3.009, 8.674], [7.914, 2.068, 6.4], [8.447, 5.785, 8.533], [2.76, 0.124, 5.659], [0.438, 2.083, 5.889], [7.632, 6.278, 9.845], [2.792, 8.955, 5.246], [10.223, 2.551, 18.826], [7.006, 7.802, 9.935], [6.56, 3.009, 15.872], [8.744, 6.145, 11.013], [1.724, 10.045, 12.594], [0.823, 3.657, 5.505], [3.545, 8.096, 10.642], [6.176, 1.258, 9.826], [10.081, 8.241, 12.087], [0.064, 10.331, 10.591], [2.91, 3.269, 10.962], [3.788, 9.513, 8.047], [1.086, 4.467, 7.955], [6.609, 2.054, 5.395], [2.963, 7.455, 6.077], [3.844, 6.608, 10.072], [4.731, 3.863, 5.769], [6.041, 1.753, 12.429], [4.717, 5.321, 9.626], [4.02, 1.155, 5.241], [1.699, 4.732, 16.14], [9.225, 6.243, 13.645], [4.872, 8.31, 11.623], [8.201, 5.135, 7.076], [9.337, 1.757, 5.646], [6.716, 5.608, 6.507], [3.821, 5.982, 13.443], [8.079, 3.522, 7.104], [2.84, 0.066, 7.279], [6.01, 0.874, 8.269], [4.243, 3.998, 10.427], [5.057, 2.26, 5.927], [9.622, 5.495, 6.306], [10.08, 1.388, 10.926], [6.915, 1.042, 11.262], [3.342, 8.028, 7.554], [1.396, 0.926, 5.199], [5.08, 5.308, 6.494], [2.079, 1.112, 12.878], [8.941, 7.083, 12.349], [7.493, 1.018, 7.59], [3.022, 1.845, 11.68], [5.714, 3.552, 17.141], [1.676, 6.366, 6.094], [6.302, 5.364, 9.997], [6.48, 8.448, 11.354], [10.112, 2.474, 9.674], [4.261, 6.503, 5.696], [3.623, 9.389, 9.643], [2.105, 3.742, 17.306], [0.707, 5.04, 6.443], [0.801, 9.196, 11.566], [0.707, 1.94, 7.471], [3.671, 0.924, 13.723], [5.08, 1.998, 7.54], [6.913, 9.965, 11.482], [9.062, 5.008, 23.253], [5.554, 10.664, 21.13], [5.491, 7.773, 20.54], [3.81, 2.422, 24.359], [7.31, 2.422, 24.361], [3.452, 0.269, 19.028], [5.559, 6.371, 24.734], [1.979, 9.394, 19.41], [1.973, 10.503, 21.136], [4.773, 6.761, 16.79], [8.975, 7.725, 20.86], [9.168, 9.194, 19.504], [0.306, 9.145, 22.977], [9.063, 3.566, 24.783], [3.81, 9.144, 22.974], [7.544, 2.741, 18.97], [7.074, 4.098, 14.832], [3.814, 6.422, 22.775], [5.716, 2.573, 20.693], [0.262, 10.558, 19.098], [7.304, 9.143, 22.976], [9.055, 10.257, 23.26], [7.308, 6.424, 22.775], [9.056, 1.122, 24.733], [2.13, 5.272, 21.042], [0.35, 6.627, 20.627], [5.558, 10.261, 23.263], [7.315, 3.894, 22.967], [2.059, 3.564, 24.777], [0.207, 1.395, 20.682], [3.888, 3.161, 19.308], [8.987, 1.32, 17.688], [9.113, 5.3, 21.186], [0.31, 6.425, 22.774], [5.563, 5.01, 23.252], [5.559, 1.126, 24.74], [0.307, 7.668, 24.363], [9.121, 10.441, 21.175], [3.809, 7.668, 24.363], [10.453, 1.372, 16.297], [9.054, 8.812, 24.788], [5.486, 5.246, 20.981], [9.03, 4.035, 19.644], [0.323, 8.023, 19.102], [7.174, 6.73, 20.605], [0.308, 2.421, 24.357], [2.058, 6.369, 24.73], [3.812, 3.893, 22.965], [2.058, 1.122, 24.73], [0.306, 1.174, 22.774], [2.24, 7.838, 20.702], [7.272, 1.311, 20.699], [7.305, 7.668, 24.364], [0.262, 5.165, 19.222], [2.059, 4.0, 19.306], [2.058, 10.256, 23.258], [3.904, 6.671, 20.753], [5.815, 3.88, 19.142], [7.382, 5.294, 19.191], [9.034, 2.573, 21.079], [1.877, 2.506, 20.618], [7.874, 0.296, 19.067], [3.816, 1.174, 22.776], [2.058, 8.811, 24.786], [3.903, 1.427, 20.6], [7.855, 2.127, 16.319], [7.306, 1.174, 22.777], [0.31, 3.894, 22.963], [5.555, 8.815, 24.792], [2.062, 5.008, 23.252], [9.059, 6.371, 24.732], [5.561, 3.568, 24.778], [10.121, 10.127, 14.5], [10.471, 7.676, 15.578], [1.635, 10.012, 16.009], [3.474, 5.866, 18.776], [2.315, 6.259, 16.553], [1.385, 1.478, 14.378], [0.624, 0.41, 15.293], [7.571, 8.08, 18.692], [2.452, 4.264, 14.707], [6.401, 9.359, 16.756], [8.48, 1.502, 11.353], [6.254, 6.434, 14.671], [0.189, 4.972, 15.798], [7.612, 8.599, 17.19], [4.151, 0.076, 16.519], [4.418, 3.544, 13.382], [9.514, 3.522, 14.125], [3.044, 8.201, 17.946], [2.36, 4.285, 12.197], [7.983, 7.435, 16.294], [3.47, 6.8, 17.49], [3.28, 4.611, 13.446]]}, "run_times": ["melt and quench of 2 cells with the learned potential PET-MAD, 64 runs (166 atoms): 2,567 to 7,205 s each on 4 vCPUs (AMD EPYC, Intel Xeon).", "r²SCAN relaxation, 128 runs (166 atoms): 124 to 1,775 s each on 16 vCPUs (AMD EPYC, Intel Xeon).", "HSE06 single point, 4 runs (166 atoms): 391 to 830 s each on 16 vCPUs (AMD EPYC)."]}